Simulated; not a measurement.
{"formula": "Hf2TiNi2Pd2As4", "space_group": "Pm", "property": "orbital make-up of the electronic states", "method": {"name": "r²SCAN, with Löwdin's projections of the states", "program": "our DFT code", "known_error": "In our tests on 61 crystals, our DFT code and VASP agreed within 0.05 eV on a centre and 1 point on a share nine times in ten, but another choice of orbitals often changes a share by 10 to 60% of itself, and typically moves a centre by 0.1 eV, or by 0.3 for an early metal's d and 0.7 for a metal's p."}, "notes": ["Our DFT code projects the states on free atoms' orbitals, made orthogonal by Löwdin's method, and our own script averages over energy, so counts and shares are approximate.", "A shell's centre is the mean energy of the middle 80% of its filled states, over all its element's atoms, and its marks are the means around their 10% and 90% points. Its count includes its share of the bonds, so a formally empty shell has one too.", "Energies are from the Fermi level, and states are counted down to −12 eV, or −17 for Hf 5d, Ti 3d, As 4s and As 4p. A shell may have gaps between its marks, so its centre is a mean and needn't be a level. Weight in a distant band can pull a mark far out, and the centre too.", "Densities of states are of both spins, and are converged to about 5%, except beside narrow peaks and in dips. Those at the Fermi level are averaged over about 0.1 eV, so beside a steep edge they take in its tail.", "The rest of the states lies in shells that aren't named, such as most elements' outer s, or in no orbital, as between the atoms. Most metals' empty p shells aren't projected on, so their neighbours' counts and shares take in part of that weight.", "These states are calculated without spin–orbit coupling, which would split Hf 5d."], "caution": "The crystal's structure or ground state is in some doubt; see the notes after the results.", "values": {"filled_shells": {"Hf 5d": {"electrons_per_atom": 3.1, "centre_eV": -3.31, "lower_mark_eV": null, "upper_mark_eV": -0.8}, "Ti 3d": {"electrons_per_atom": 2.9, "centre_eV": -2.31, "lower_mark_eV": -6.2, "upper_mark_eV": -0.6}, "Ni 3d": {"electrons_per_atom": 8.9, "centre_eV": -2.22, "lower_mark_eV": -4.1, "upper_mark_eV": -1.0}, "Pd 4d": {"electrons_per_atom": 9.1, "centre_eV": -4.19, "lower_mark_eV": -5.9, "upper_mark_eV": -2.1}, "As 4s": {"electrons_per_atom": 1.6, "centre_eV": -12.2, "lower_mark_eV": -13.2, "upper_mark_eV": -7.4}, "As 4p": {"electrons_per_atom": 3.8, "centre_eV": -4.39, "lower_mark_eV": -6.7, "upper_mark_eV": -1.4}}, "states_at_the_fermi_level_per_eV_per_atom": 0.14, "mean_states_per_eV_per_atom_in_ranges_from_the_fermi_level": {"−1.5 to 0 eV": 0.58, "−0.3 to 0 eV": 0.14, "0 to 0.3 eV": 0.52, "0 to 1.5 eV": 0.61}, "shares_at_the_fermi_level_percent": {"Ti 3d": 31, "Hf 5d": 23, "Ni 3d": 18, "As 4p": 15, "Pd 4d": 8, "As 4s": 1, "the rest": 4}, "states_at_the_fermi_level_per_eV_per_atom_of_its_element": {"Hf 5d": 0.18, "Ti 3d": 0.47, "Ni 3d": 0.13, "Pd 4d": 0.06, "As 4s": 0.004, "As 4p": 0.057}}, "structure": {"cell": {"a": 6.4, "b": 3.809, "c": 7.356, "beta": 89.9}, "sites": [["Hf", "1a", 0, 0, 0], ["Hf", "1b", 0.0719, 0.5, 0.6226], ["Ti", "1a", 0.507, 0, 0.1419], ["Ni", "1a", 0.3957, 0, 0.7598], ["Ni", "1a", 0.9113, 0, 0.3709], ["Pd", "1b", 0.1733, 0.5, 0.2522], ["Pd", "1b", 0.6902, 0.5, 0.8816], ["As", "1a", 0.3216, 0, 0.4477], ["As", "1a", 0.774, 0, 0.6698], ["As", "1b", 0.2996, 0.5, 0.9324], ["As", "1b", 0.7657, 0.5, 0.2252]], "relaxed_in": "r²SCAN", "starting_structure": "a calculated one from the Open Quantum Materials Database"}, "ground_state": {"method": "r²SCAN", "program": "our DFT code", "energy_above_hull_meV_per_atom": 28, "magnetic_order": "none"}, "notes_on_the_results": {"notes": ["Part of Hf 5d lies far down, among the s bands, which pull its lower mark down to −8.6 eV, so that isn't given as a value.", "Within 1.5 eV of the Fermi level the density of states, per eV and atom and averaged over about 0.1 eV, is highest (1.01) at the lower end of that range. Within 1.5 eV of the Fermi level it is lowest (0.12) at −0.05 eV.", "The remaining notes are on the crystal's structure and ground state.", "The ground state's bands, in r²SCAN, touch or overlap only slightly, and that functional can close a real gap."]}, "run_times": {"this_property": ["Our DFT code, r²SCAN single point with density of states (11 atoms, 270 k-points, 1,530-point k-mesh for the density of states): 2.7 min on 16 vCPUs (Intel Xeon)."]}}